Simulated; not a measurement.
{"formula": "Ag3VSe3S", "space_group": "R3m", "property": "point defect", "of": {"defect": "Se vacancy"}, "method": {"name": "DD-RSH-CAM supercell at one k-point, with the atoms held where r²SCAN+rVV10 left them after a search in PBEsol, and corrected for its size", "program": "VASP 6.6.1, with our DFT code for the band gap and the permittivities, and pydefect 0.10.1 for the correction", "known_error": "Seven anion vacancies' levels were 0.2 eV from measured ones on average."}, "notes": ["Charges from +2 to 0 were calculated, in a supercell of 48 atoms whose images lie 10.3 Å apart. There, at one mean-value k-point, away from Γ, VASP relaxed five defect structures with PBEsol, and then, with r²SCAN+rVV10, the best at each charge that the defect held. A relaxation stops, often at its first step in the second functional, once it is predicted to gain under 4 meV more in the first or 8 meV in the second, and that gain is counted. One that runs out of steps may have up to 50 meV left. The size correction (after Kumagai and Oba) uses a static permittivity of 6.5 to 6.9 by axis.", "VASP then ran DD-RSH-CAM on one of the defect's structures and on the perfect cell, with the atoms held. Those are the states that were stable in r²SCAN or might become so, and the hybrid hasn't tested any other charge. The valence-band top is the perfect cell's highest level, moved by r²SCAN's step from its k-point to the true top, and the gap of 2.3 eV is DD-RSH-CAM's by our DFT code. DD-RSH-CAM's share of exact exchange falls from 100% at short range to 16% at long range, which is the inverse of the crystal's electronic permittivity, and is half way between at 0.4 Å. Where a band edge is made of d levels whose shell isn't full, DD-RSH-CAM's gap can be far too wide: by 1 to 3 eV in the monoxides from MnO to NiO (Liu et al., 2020, J. Phys.: Condens. Matter 32, 015502). In our tests it is 0.7 eV too wide in TiO₂, whose shell is empty, and in LiCoO₂, whose cobalt has no moment, it is 6.5 eV where HSE06 gives 4.2.", "The remaining notes are on the crystal's structure and ground state.", "r²SCAN+rVV10 puts Cu's and Ag's filled d levels too high, so such a compound's gap is typically 0.6 to 1.1 eV too narrow, and can close."], "caution": "Some of these results are doubtful; see the notes after them.", "values": {"host_band_gap_eV": 2.26, "stable_charges": [0], "further_charges_may_be_stable": true, "transition_levels": []}, "structure": {"cell": {"a": 8.378, "c": 10.852}, "sites": [["Ag", "9b", 0.1674, 0.8326, 0], ["V", "3a", 0, 0, 0.1655], ["Se", "9b", 0.1562, 0.8438, 0.2374], ["S", "3a", 0, 0, 0.9614]], "relaxed_in": "r²SCAN+rVV10", "starting_structure": "a calculated one from the Open Quantum Materials Database"}, "ground_state": {"method": "r²SCAN+rVV10", "program": "our DFT code", "energy_above_hull_meV_per_atom": 92, "magnetic_order": "none"}, "notes_on_the_results": {"notes": ["The defect is neutral at every Fermi level, with no level found in the gap. No positive state was found to be stable in the gap. No negative state was found to be stable in the gap.", "Counting from the valence-band top, the study from r²SCAN+rVV10's energies, in HSE06's gap of 1.5 eV, has no level in the gap.", "At a charge of 0, its nearest V (at first 2.40 Å away) moves about 0.2 Å outwards, and its 3 nearest Ag (at first 2.57 Å away) move about 0.85 Å inwards.", "No run was made at a negative charge, since the search stops where PBEsol shows no level of the defect's own for more electrons, so such a state isn't ruled out."]}, "run_times": {"this_property": ["Our DFT code, r²SCAN DFPT permittivity and Born charges with their ground state (8 atoms, 108 k-points, further k-points of its own for the field's response): 18 s on 16 vCPUs (AMD EPYC).", "Our DFT code, RPA@r²SCAN dielectric matrix at one q-point with its ground state (8 atoms, 4 k-points, 917 empty bands, 150 eV screening cutoff): 10 s on 16 vCPUs (AMD EPYC).", "Our DFT code, DD-RSH-CAM single point (8 atoms, 80 k-points): 47 s on 16 vCPUs (AMD EPYC).", "Our DFT code, DD-RSH-CAM's screened stand-in single point with band energies (8 atoms, 80 k-points, bands at 3 k-points): 77 s on 16 vCPUs (AMD EPYC).", "Our DFT code, r²SCAN single point, 2 runs (8 atoms): 10 s (54 k-points) and 15 s (196 k-points) on 4 vCPUs (AMD EPYC).", "Our DFT code, r²SCAN single point with band energies, 3 runs (8 atoms, 108 k-points): from 9 s (bands at 8 k-points) to 44 s (bands at 26 k-points) on 4 vCPUs, summing to 85 s.", "Our DFT code, HSE06 single point with band energies (8 atoms, 80 k-points, bands at 3 k-points): 2.4 min on 16 vCPUs (Intel Xeon).", "Our DFT code, r²SCAN single point with band energies (8 atoms, 108 k-points, bands at 4 k-points): 11 s on 4 vCPUs (Intel Xeon).", "Our DFT code, r²SCAN DFPT Γ-point phonons, permittivity and Born charges with their ground state (8 atoms, 108 k-points, further k-points of its own for the field's response): 53 s on 16 vCPUs (Intel Xeon).", "pydefect, finite-size charge corrections, 3 runs: 3 s each on 4 vCPUs (AMD EPYC), summing to 9 s.", "Its runs, timed or not, include those on the perfect crystal, and the semilocal search for the defect's structures."]}}